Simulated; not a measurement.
{"formula": "Ru2MnGe", "space_group": "Fm-3m", "property": "relaxed structure and ground state", "method": {"name": "LDA", "program": "dft", "in_general": "The crystal is relaxed with density functional theory in a plane-wave PAW code, using LDA, the local density approximation, with spin. DFT starts from a learned potential's guess (PET-MAD or PET-OMat) where that lies near the starting structure, and from the starting structure too where the guess goes far. A few collinear magnetic orders are tried wherever a moment survives, and the relaxation keeps the starting symmetry unless such an order lowers it. All this is at 0 K, for perfectly ordered crystals, without zero-point energy, spin–orbit coupling, a Hubbard U or long-range dispersion forces.", "caveats": ["Its PAW files were made for PBE, and in tests two programs' LDA formation energies typically differed by 0.01 eV per atom, and by 0.02 in oxides."]}, "caution": "Some of these results are doubtful; see the notes after them.", "structure": {"cell": {"a": 5.881}, "sites": [["Ru", "8c", 0.25, 0.25, 0.25], ["Mn", "4a", 0, 0, 0], ["Ge", "4b", 0.5, 0.5, 0.5]], "relaxed_in": "LDA", "starting_structure": "a calculated one from the Materials Cloud three-dimensional crystals database, as copied in the data set Massive Atomic Diversity", "before_relaxation": {"space_group": "Fm-3m", "cell": {"a": 5.924}, "sites": [["Ru", "8c", 0.25, 0.25, 0.25], ["Mn", "4a", 0, 0, 0], ["Ge", "4b", 0.5, 0.5, 0.5]]}}, "values": {"volume_Å3_per_atom": 12.71, "density_g_per_cm3": 10.77, "formation_energy_eV_per_atom": -0.167, "band_gap_eV": 0.0, "magnetic_order": "antiferromagnetic", "net_spin_moment_μB_per_formula_unit": 0.0, "largest_atomic_spin_moment_μB": 2.81}, "notes_on_the_results": {"notes": ["Relaxed Ru₂MnGe: space group Fm-3m, 4 atoms in the primitive cell, 12.71 Å³ per atom, 10.77 g/cm³", "Neighbours: Ru has 4 Ge at 2.55 Å, 4 Mn at 2.55 Å and 6 Ru at 2.94 Å. Mn has 8 Ru at 2.55 Å and 6 Ge at 2.94 Å. Ge has 8 Ru at 2.55 Å and 6 Mn at 2.94 Å.", "Formation energy: −0.167 eV per atom, from hcp Ru (space group P6_3/mmc), α-Mn (space group I-43m) and Ge (space group Fd-3m).", "Magnetism: antiferromagnetic, with no net moment. Spins are opposed in half of the Mn–Mn pairs at 4.16 Å and in all at 5.88 Å. The spins form alternating (111) layers, 3.4 Å apart. The moments within atomic spheres, whose radii are about 0.4 of each atom's shortest bond and so grow with it, are Ru ±0.08, Mn ±2.81 μB.", "This is the lowest state found from five collinear starts. On the structure relaxed from parallel spins, rougher runs with fewer k-points give the states these energies in meV per Mn, by the share of Mn–Mn pairs that are opposed: this order (half at 4.16 Å and all at 5.88 Å), −28; parallel, 0; 2/3 at 4.16 Å and none at 5.88 Å, +54; 2/3 at 4.16 Å and 1/3 at 5.88 Å, +70. With each relaxed and with the full k-points, this state lies 29 meV per Mn below parallel spins. The list leaves out the state without moments, which lies at +812.", "This order shifts atoms by up to 0.01 Å, which is averaged out in the structure above.", "Band gap (LDA): none, so it is a metal. The density of states at the Fermi level, averaged over about 0.1 eV, is 0.63 per eV per atom."]}, "run_times": {"this_calculation": ["LDA single point, 9 runs: from 3 s (4 atoms, 6×6×6 k-mesh, spin-polarised) to 11 s (16 atoms, 216 k-points, spin-polarised, light settings) on 4 vCPUs (AMD EPYC), summing to 52 s.", "LDA relaxation, 2 runs (4 atoms, spin-polarised, 4 steps): 6 s (9×9×9 k-mesh) and 11 s (16×16×16 k-mesh) on 4 vCPUs (AMD EPYC).", "LDA relaxation (8 atoms, 392 k-points, spin-polarised, 5 steps): 9 s on 16 vCPUs (AMD EPYC).", "LDA single point with band energies (8 atoms, 864 k-points, bands at 213 k-points, spin-polarised): 14 s on 16 vCPUs (Intel Xeon).", "Together these used 11 vCPU-minutes."]}}